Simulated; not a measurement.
{"property": "XPS core-level shifts at a defect", "host": "silicon", "formula": "Si", "space_group": "Fd-3m", "defect": "In on a site of Si next to Sb on a site of Si", "symbol": "In_Si–Sb_Si(0)", "charge": 0, "series": ["Core-level shifts of In in silicon", "Core-level shifts of Sb in silicon", "Core-level shifts of the host's atoms around a guest on a site of Si next to Sb on a site of Si in silicon"], "method": "Every value is calculated by DFT, and not measured, in the plane-wave PAW program VASP 6.6.1. The cell has 216 sites, on a lattice from r²SCAN in our DFT code, with one mean-value k-point, a cutoff of 320 eV and the PAW files In_d, Sb_d_GW and Si_GW. The start is the lowest state of this charge in an earlier search of many sites, shapes and spins, in r²SCAN and HSE06. Its relaxation is in the meta-GGA r²SCAN, as a closed shell. That state's bonds, charges and core levels are used to choose at most three atoms, within 5.5 Å of the defect. On that structure, r²SCAN, the screened hybrid HSE06 and the GGA PBEsol give each one's binding energy as the difference of two total energies (ΔSCF), without and with a whole core hole. Its electron leaves the cell, the valence electrons relax, and the atoms and the other core electrons are held. The hole has no spin, and there is no spin–orbit coupling. Such an energy holds a constant of the PAW file, so only its shift is given, from a reference in the same supercell. Our own code aligns each cell with the perfect one by its far atoms' core levels, and takes out the potential of a charged defect's images, as Kumagai and Oba's point charges (Phys. Rev. B 89, 195205) in the crystal's calculated static permittivity. The warm-ups start from neutral atoms' density, which in a charged cell draws a harmless warning from VASP's mixer (BRMIX).", "definitions": "A positive shift is to a higher binding energy. It's that between two peaks of one sample, with one Fermi level, in the limit of few defects. A defect that moves the Fermi level also moves all the peaks together, which isn't counted. A charged defect's own potential is counted, with no screening by free carriers or by a nearby defect of the other sign. The initial-state part is from the Kohn–Sham core level in the ground state, and the screening part is the rest, which is negative where the electrons screen the hole better than at the reference. The final state is the one that an SCF with a closed shell reached, and there are no satellites, widths or intensities. Few atoms lie beside a dilute defect, so a shift doesn't show that its peak could be seen. A small v is a vacancy.", "lab_check": "This method missed its lab check, whose mark was a mean miss of 25%. On 36 shifts of a host's atom with one or two known bonds changed, r²SCAN's mean miss was 0.63 eV, or 56% of the measured shifts' mean size (59% in HSE06 and 52% in PBEsol). Of the 34 that were measured at 0.3 eV or more, it gave 33 the right sign and 1 almost no shift, but it gave the smaller shift of Si–H in silicon the wrong sign. All are lines of O, C, Si, Ge or As, so no metal's line was checked, and none was measured at a lone defect in a bulk crystal. They are of the same bond at a surface, at an interface or in a film, where its strain, screening and charge differ. Our shift was too large in 13 of the 14 where our defect was charged (mostly O–H), and too small in 15 of the 22 where it was neutral. On 6 shifts between two forms of a guest, mostly in heavily doped or implanted samples, r²SCAN's mean miss was 2.55 eV (89%), with every sign right. Most of that miss is from two shifts in SiO₂ between forms of opposite charge, which it made about 2.5 times too large.", "known_error": "In our tests in r²SCAN, a cell about twice as large moved 35 shifts at 16 charged defects by a mean 0.02 eV (1.5% of their mean size) and at most 0.08, and 12 shifts at 6 neutral ones by a mean 0.04 eV (6%) and at most 0.15, at a deep defect in silicon. A cutoff of 600 eV with harder PAW files for the light elements moved 20 shifts by a mean 0.01 eV (0.7%). Like atoms' core levels in the perfect cells differ by up to 0.04 eV, and mostly by under 0.01, so a shift of under 0.1 eV means little. Searching 61 defects again, with three times the random moves, found a lower state at 7 of their 183 stable charges (4%).", "notes": ["With one k-point, atoms that should be alike beside a deep defect in silicon can differ in their places and shifts, and the most shifted of them is the one given. ", "In our tests on a few gas molecules, the frozen core of this PAW file for Si made Si 2p shifts about 10% larger than all-electron ΔSCF's in PySCF with bonds to F or Cl, and about 20% with bonds to O."], "lines": [{"line": "In 3d", "atom": "In1", "which": "the defect's own In", "neighbours_in_r²SCAN": "3 Si at 2.50 Å and 1 Sb at 2.74 Å", "against": "the line of In_Si(-1) in the same crystal", "shift_eV": {"r²SCAN": 0.59, "HSE06": 0.6, "PBEsol": 0.54}, "agreement_between_methods": "The three methods agree on the sign. They span 0.06 eV, or 10% of their mean size.", "parts_in_r²SCAN_eV": {"initial_state": 0.56, "screening": 0.03}, "alignment_and_images_included_in_r²SCAN_eV": 0.24, "reference_sites_in_r²SCAN": [{"neighbours": "4 Si at 2.52 Å"}]}, {"line": "Sb 3d", "atom": "Sb2", "which": "the defect's own Sb", "neighbours_in_r²SCAN": "3 Si at 2.53 Å and 1 In at 2.74 Å", "against": "the line of Sb_Si(+1) in the same crystal", "shift_eV": {"r²SCAN": -0.73, "HSE06": -0.74, "PBEsol": -0.67}, "agreement_between_methods": "The three methods agree on the sign. They span 0.07 eV, or 10% of their mean size.", "parts_in_r²SCAN_eV": {"initial_state": -0.72, "screening": -0.01}, "alignment_and_images_included_in_r²SCAN_eV": -0.19, "reference_sites_in_r²SCAN": [{"neighbours": "4 Si at 2.56 Å"}]}, {"line": "Si 2p", "atom": "Si3", "which": "the Si whose bonds the defect changes most, or one of several such, which is on or near a site of its own, 2.5 Å from the nearest part of the defect", "neighbours_in_r²SCAN": "3 Si at 2.33 Å and 1 In at 2.50 Å", "against": "the line of Si in the perfect crystal", "shift_eV": {"r²SCAN": -0.51, "HSE06": -0.52, "PBEsol": -0.45}, "agreement_between_methods": "The three methods agree on the sign. They span 0.07 eV, or 14% of their mean size.", "parts_in_r²SCAN_eV": {"initial_state": -0.46, "screening": -0.05}, "alignment_and_images_included_in_r²SCAN_eV": 0.05, "reference_sites_in_r²SCAN": [{"neighbours": "4 Si at 2.36 Å"}]}], "structure_in_r²SCAN": {"shape": "One In lies on a 4-fold site of Si, with 3 Si at 2.50 Å and 1 Sb at 2.74 Å. One Sb lies on a 4-fold site of Si, with 3 Si at 2.53 Å and 1 In at 2.74 Å. Those two atoms are 2.74 Å apart.", "largest_force_eV_per_Å": 0.03, "triplet_above_the_closed_shell_at_this_structure_and_k_point_eV": 1.03, "nearest_and_most_shifted_atoms": {"columns": "atom, x, y and z (Å from the defect's middle), and initial-state shift (eV; In 3d, Sb 3d and Si 2p) from its own site in the perfect crystal, or for one of the defect's own atoms from its reference", "rows": ["In1 -0.790 0.788 0.790 +0.56", "Sb2 0.791 -0.788 -0.790 -0.72", "Si3 0.863 2.111 2.112 -0.46", "Si4 -2.112 2.112 -0.862 -0.46", "Si5 -2.113 -0.867 2.114 -0.44", "Si6 2.226 -2.227 0.721 +0.30", "Si7 -0.721 -2.227 -2.226 +0.30", "Si8 2.229 0.723 -2.229 +0.29", "Si9 -3.391 0.605 3.391 -0.09", "Si10 -3.392 3.393 0.604 -0.09", "Si11 -0.603 3.393 3.393 -0.09", "Si12 3.512 -0.744 -3.511 +0.06", "Si13 0.744 -3.511 -3.510 +0.07", "Si14 3.511 -3.511 -0.743 +0.07", "Si15 0.724 2.017 -3.488 +0.08", "Si16 3.488 2.017 -0.724 +0.08", "Si17 2.098 -2.097 -4.832 +0.10", "Si18 2.098 -4.832 -2.097 +0.10"]}, "references": {"In_Si(-1)": "One In lies on a 4-fold site of Si, with 4 Si at 2.52 Å.", "Sb_Si(+1)": "One Sb lies on a 4-fold site of Si, with 4 Si at 2.56 Å."}, "primitive_cell_Å": ["0.0000 2.7221 -2.7221", "-2.7221 -2.7221 0.0000", "0.0000 2.7221 2.7221"], "supercell_matrix": [[-3, -6, -3], [-3, 0, 3], [-3, 0, -3]], "nearest_image_Å": 16.3}, "run_times": ["r²SCAN relaxation in VASP, with core levels and a triplet's single point, 3 runs (216 atoms): 865 to 1,654 s each on 16 vCPUs (AMD EPYC, Intel Xeon).", "r²SCAN relaxation of the perfect cell in VASP, with core levels and Bader charges (216 atoms): 466 s on 16 vCPUs (AMD EPYC).", "r²SCAN single point in VASP, and its Bader charges in critic2 (216 atoms): 447 s on 16 vCPUs (Intel Xeon).", "r²SCAN single points without a core hole and with each, in VASP, from a semilocal warm-up, 4 runs (216 atoms): 488 to 3,277 s each on 16 vCPUs (AMD EPYC, Intel Xeon).", "HSE06 single point without a core hole, in VASP, from a semilocal warm-up, 4 runs (216 atoms): 1,251 to 2,013 s each on 16 vCPUs (AMD EPYC, Intel Xeon).", "HSE06 single point with a core hole, in VASP, from a semilocal warm-up, 6 runs (216 atoms): 870 to 2,431 s each on 16 vCPUs (AMD EPYC, Intel Xeon).", "PBEsol single points without a core hole and with each, in VASP, from a semilocal warm-up, 4 runs (216 atoms): 297 to 1,165 s each on 16 vCPUs (AMD EPYC).", "PBEsol single point without a core hole, in VASP, from a semilocal warm-up (216 atoms): 156 s on 16 vCPUs (AMD EPYC)."]}